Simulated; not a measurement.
{"formula": "Ti5Si4", "space_group": "P4_12_12", "property": "surface energy and work function", "of": {"face": "(1 0 0)", "termination": "Si, with half a plane of Ti at 0.33 Å and Ti2Si at 1.30 Å beneath it as cut"}, "method": {"name": "r²SCAN on a slab", "program": "dft", "known_error": "In our r²SCAN tests, work functions were 0.2 eV too low on average and up to 0.7 (37 faces of 16 crystals), and five elements' mean surface energies within 21% of measurement; compounds' are untested."}, "notes": ["The surface stress is rough: in our test on one face of a metal, it went from 0.8 to 1.9 N/m with the mesh and the thickness.", "The cut isn't flat, but goes round some atoms.", "The cut breaks 29.5 Ti–Si (2.46 to 2.86 Å), 19.7 Ti–Ti (2.83 to 3.39 Å) and 2.5 Si–Si (2.41 Å) bonds per nm², for the two new faces together.", "The slab is bare and stoichiometric. A learned potential (PET-OMat) chose its cut and starting positions, from which r²SCAN relaxed it. A reconstruction may have been missed, and no other thickness was tried."], "structure": {"cell": {"a": 6.684, "c": 12.157}, "sites": [["Ti", "4a", 0.1713, 0.1713, 0], ["Ti", "8b", 0.0028, 0.3458, 0.2178], ["Ti", "8b", 0.0041, 0.8507, 0.1219], ["Si", "8b", 0.0453, 0.3007, 0.8131], ["Si", "8b", 0.1427, 0.7946, 0.9227]], "relaxed_in": "r²SCAN", "starting_structure": "a calculated one from the Materials Project", "slab": {"atoms": 72, "thickness_A": 13.4, "surface_cell": {"a": 6.68, "b": 12.16, "gamma": 90.0}}}, "values": {"surface_energy_J_per_m2": 2.17, "work_function_eV": 4.21, "tensile_surface_stress_averaged_over_directions_N_per_m": 2.1, "outer_atoms_move_out_from_slab_middle_A": {"Si": 0.05}}, "ground_state": {"method": "r²SCAN", "program": "dft", "energy_above_hull_meV_per_atom": 0, "magnetic_order": "none"}, "run_times": {"this_property": ["The learned potential PET-OMat, first guess at the structure, which DFT may not use (36 atoms): 11 s on 4 vCPUs (AMD EPYC).", "The learned potential PET-OMat, screening and relaxations of candidate slabs, 4 runs: from 45 s (at most 112 atoms, 1 face) to 3.9 min (at most 200 atoms, 5 faces) on 16 vCPUs, summing to 8.5 min.", "r²SCAN relaxation in a fixed cell, 5 runs (cell with vacuum, 5 steps): from 64 s (36 atoms, 36 k-points) to 3.3 min (108 atoms, 12 k-points) on 16 vCPUs (AMD EPYC), summing to 11 min.", "r²SCAN single point, 9 runs: from 53 s (36 atoms, 486 k-points) to 3.8 min (108 atoms, 30 k-points, cell with vacuum) on 16 vCPUs (AMD EPYC), summing to 19 min.", "Together these used 10 vCPU-hours.", "These runs were for 5 cuts of its faces together."]}}